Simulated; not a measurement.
{"formula": "Rb2RhO4", "space_group": "C2/m", "property": "magnetic ground state among collinear orders", "method": {"name": "r²SCAN", "program": "dft", "known_error": "On insulators without a U in our tests, it told rightly whether a magnet has a net moment or is an antiferromagnet in 124 of 135, missed measured ordered moments by 0.4 μB on average, and gave an order to 9 of 22 that really have none. Its competing phases and elements may have used any of our builds. Put on one zero, their energies agreed within 0.13 meV per atom in nine of ten, but about one magnetic run in fifty ended in another state."}, "notes": ["The moments are spins alone, and a site's is that within a sphere whose radius is about 0.4 of its atom's shortest bond. That holds only a third to three quarters of a 4d or 5d ion's spin.", "A label such as O1 counts that element's sites, in the structure's order."], "caution": "Some of these results are doubtful; see the notes after them.", "structure": {"cell": {"a": 13.025, "b": 6.136, "c": 7.852, "beta": 116.82}, "sites": [["Rb", "4i", 0.0197, 0, 0.2423], ["Rb", "4i", 0.3456, 0, 0.2453], ["Rh", "4i", 0.3217, 0, 0.774], ["O", "4i", 0.1682, 0, 0.6468], ["O", "4i", 0.4065, 0, 0.6487], ["O", "8j", 0.1432, 0.258, 0.0829]], "relaxed_in": "r²SCAN", "starting_structure": "a calculated one from the Alexandria database"}, "values": {"magnetic_order": "antiferromagnetic", "kind_of_order_is_decided_in_this_method": true, "net_moment_μB_per_formula_unit": 0.0, "site_moments_μB": {"Rh": [0.34, -0.34], "O1": [0.12, -0.12], "O2": [0.11, -0.11], "O3": [0.11, -0.11]}, "list_of_orders": [{"order": "the ground state's order (spins opposed in all of the Rh–Rh pairs at 4.39 Å, half at 4.92 Å and all at 7.50 Å)", "energy_meV_per_magnetic_atom": -6.6}, {"order": "spins opposed in all of the Rh–Rh pairs at 4.39 Å, half at 4.92 Å and none at 7.50 Å", "energy_meV_per_magnetic_atom": -6.6}, {"order": "spins opposed in all of the Rh–Rh pairs at 4.39 Å, all at 4.92 Å and all at 7.50 Å", "energy_meV_per_magnetic_atom": -5.6}, {"order": "spins opposed in all of the Rh–Rh pairs at 4.39 Å, all at 4.92 Å and none at 7.50 Å", "energy_meV_per_magnetic_atom": -5.0}, {"order": "parallel spins", "energy_meV_per_magnetic_atom": 0}]}, "ground_state": {"method": "r²SCAN", "program": "dft", "energy_above_hull_meV_per_atom": 94}, "notes_on_the_results": {"notes": ["By their coarse meshes of k-points, the list's energies can be several meV off.", "Spins are opposed in all of the Rh–Rh pairs at 4.39 Å and in half at 4.92 Å.", "This is the lowest state found from 13 collinear starts. The list's distances and energies, per Rh, are from rougher runs with fewer k-points, on the structure relaxed from parallel spins. With the full k-points, and relaxed only where that promised a gain, this state lies 6.6 meV per Rh below parallel spins. Relaxing this order promised next to no gain, so its structure is the one to which the parallel start relaxed. The list leaves out further states, from −4.6 up.", "Without a U, the gap in r²SCAN of a compound with moments on an open d shell can be several times too narrow.", "The ground state leaves out spin–orbit coupling, which is strong on Rh, and can change or remove the moments, and with them the order and any gap."]}}